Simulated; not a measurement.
{"film": "amorphous Al₂SiO₅", "guest": "Ru", "charge": "+1", "method": "Plane-wave PAW DFT in our DFT code, at Γ, in fixed periodic cells with one added atom of the guest. Many starts were proposed by a learned potential, and r²SCAN found every structure here, with a cutoff of 330 eV, coarse grids and a held total spin. Energies are single points at those structures, with a free spin and the program's search for lower electronic states, in r²SCAN, r²SCAN+rVV10 and PBEsol at 570 eV, and in HSE06 and DD-PBE0 at 510 eV. (The cutoffs are smooth, and the program's warnings quote their upper ends, 10% higher.) Another method may prefer another site, spin or path than r²SCAN's. DD-PBE0 is PBE0 with 1/ε∞ of exact exchange, here 0.39. A full shell with a wide gap was tested for a magnetic state only in r²SCAN. There is no spin–orbit coupling, and no thermal or zero-point term. A cell's highest filled and lowest empty Kohn–Sham levels are given where they lie at the guest, shifted for its images, which can put them outside the gap.", "cells": "The film is modelled by 6 periodic cells, with no surface, which were chosen from 8 for a low energy, a wide gap and few dangling bonds. First the learned potential PET-MAD-S 1.6 quenched them from the melt at a median rate of about 70 K/ps, with springs to keep hot anions from pairing. r²SCAN, in an earlier build of our DFT code, then aged each by keeping whichever of over 100 local disturbances lowered it, and r²SCAN+rVV10 relaxed it to zero stress. This record uses 2 of them.", "check_against_measurements": "This film and charge haven't been checked. In the method's main check, which it missed, singly charged ions' barriers in SiO₂ and As₂Se₃ were about a quarter too low. Six looser comparisons were from 56% too low to 31% too high, and four disputed or doubtful measurements were missed by factors of 2 to 9.", "known_errors": "Cells' barriers scatter by a median 21% of their mean. A missed chain leaves a barrier too high, and a missed site too low. Searched twice as hard from another seed, 11 barriers under 2.8 eV moved by a mean of 7% (37% at worst). Higher ones are usually too high: 11 moved by a mean of 12% (39% at worst), mostly downwards. The RPA, at r²SCAN's structures, differed from 113 full shells' barriers by a mean of 4%, and VASP's r²SCAN from 14 barriers by 1%. In cells four times as large, 9 barriers at charge +1 moved by a mean of 1.4%, and 3 other saddles weren't found again. Real films have rarer and deeper traps, and other defects, than a few small cells do.", "film_alone": {"atoms_in_a_cell": {"Al": 28, "O": 70, "Si": 14}, "density_g_per_cm3": 2.85, "r²SCAN_permittivity_at_Γ_as_a_median_of_three_cells": {"static": 6.53, "optical": 2.55}, "gap_at_Γ_eV": {"r²SCAN": 4.64, "r²SCAN+rVV10": 4.55, "PBEsol": 3.92, "HSE06": 5.75, "DD-PBE0": 7.94}}, "definitions": "A cell's barrier is the highest top on the lowest chain of hops found that takes the guest from its lowest site to a site at least 10 Å away, and counts from the lowest site. The search, in r²SCAN, pulled the guest from the low sites in many directions, ran elastic bands between some of them, converged the saddles that mattered, and relaxed to both sides of each. The other methods were run only at the first site and r²SCAN's one or two highest tops, so they can miss their own highest. It's that atom's own barrier, with no field and no other defect. The charge is the whole cell's, and the barrier has no correction for its images. The film's strain energy is that of its atoms as they stand, with the guest taken away, over the untouched film. Its lasting change compares the last site with the first, each emptied and relaxed. Two of the film's atoms count as bonded up to 0.33 Å over their covalent radii's sum, unless both are Si, Ge, B or P and they share two or more N, O or C neighbours. A bond is listed as broken or made only if their distance also changes by over 0.5 Å, and a metal's contacts with metals, Si or Ge aren't listed.", "this_charge's_mean_energy_over_the_stablest_at_mid-gap_eV": {"r²SCAN": 0.02, "HSE06": 0.04}, "mean_barrier_eV": {"r²SCAN": 1.96, "r²SCAN+rVV10": 1.96, "PBEsol": 1.61, "HSE06": 1.9, "DD-PBE0": 1.91}, "methods_spread_percent_of_r²SCAN's": 18, "methods_agree_on_the_cells'_order": true, "rates": {"about": "log₁₀ of the rate a second of such a move, from each method's mean barrier, with an assumed prefactor of 10¹³ a second, no field, and the film and the charge unchanged. An error of 0.2 eV is 1.5 powers of ten at 400 °C.", "100 °C": {"r²SCAN": -13.5, "r²SCAN+rVV10": -13.5, "PBEsol": -8.7, "HSE06": -12.7, "DD-PBE0": -12.8, "r²SCAN's_slowest_and_fastest_cells": [-13.6, -13.4]}, "400 °C": {"r²SCAN": -1.7, "r²SCAN+rVV10": -1.7, "PBEsol": 0.9, "HSE06": -1.2, "DD-PBE0": -1.3, "r²SCAN's_slowest_and_fastest_cells": [-1.7, -1.6]}}, "by_cell": {"cell 1": {"search": "206 pulls and 14 bands met 59 sites and 11 converged saddles, in 5,614 force calls, of which the last 3,962 gained little or nothing.", "barrier_eV": {"r²SCAN": 1.95, "r²SCAN+rVV10": 1.96, "PBEsol": 1.54, "HSE06": 1.87, "DD-PBE0": 1.85}, "r²SCAN": {"lowest_site": {"film's_bonds_changed": "none", "neighbours_Å": "O 2.23, O 2.29, O 2.53, O 2.55, O 2.56", "guest's_Bader_charge_e": 0.77, "cell's_moment_μB": 3.0, "guest's_Hirshfeld_moment_μB": 2.72, "highest_filled_level": {"over_the_film's_valence_edge_eV": 1.81, "share_on_the_guest": 0.85}, "lowest_empty_level": {"over_the_film's_valence_edge_eV": 3.14, "share_on_the_guest": 0.85}, "film's_strain_energy_eV": 0.43, "atoms_within_3.6_Å_of_the_guest_xyz": "O 0.90 -1.59 -1.29; O -1.68 0.37 1.51; O 0.72 -0.72 2.32; O -1.25 -0.52 -2.16; O -0.30 2.55 0.07; Al -2.20 -1.29 1.22; Si 0.03 -1.37 -2.67; O 2.84 1.05 -0.60; O -2.66 -2.03 -0.30; Si -1.38 2.95 -1.10; O 2.77 0.79 1.95; Si 1.64 0.49 3.04; O -1.30 -2.37 2.36"}, "highest_top": {"distance_from_the_lowest_site_Å": 3.0, "film's_bonds_changed_since_then": "none", "neighbours_Å": "O 2.09, O 2.18, O 2.31, O 2.68, O 2.70", "guest's_Bader_charge_e": 0.73, "cell's_moment_μB": 3.0, "guest's_Hirshfeld_moment_μB": 2.57, "highest_filled_level": {"over_the_film's_valence_edge_eV": 1.46, "share_on_the_guest": 0.81}, "lowest_empty_level": {"over_the_film's_valence_edge_eV": 2.64, "share_on_the_guest": 0.78}, "film's_strain_energy_eV": 0.89, "atoms_within_3.6_Å_of_the_guest_xyz": "O -0.22 0.18 -2.08; O 0.72 -0.81 1.89; O -1.89 0.19 1.32; Si 1.08 1.27 -1.97; O -1.71 -2.05 -0.26; O 2.34 0.68 -1.17; Si 1.62 -1.96 1.20; Al -0.46 0.11 2.84; Si -2.68 -1.04 0.55; O 0.51 2.64 -1.30; O -0.68 1.91 2.34; O 2.73 -1.51 0.15; O 0.73 -3.16 0.51; Al -2.20 2.09 1.41; Si -1.45 0.60 -3.08; Si 3.26 -0.68 -1.13"}, "hops": [{"top_eV": 1.95, "neighbours_at_the_top_Å": "O 2.09, O 2.18, O 2.31, O 2.68, O 2.70", "next_site_eV": 0.33, "neighbours_there_Å": "O 2.19, O 2.26, O 2.50, O 2.57, O 2.61", "guest_moves_Å": 5.8, "film's_largest_move_Å": 0.3, "lesser_sites_passed": 1}, {"top_eV": 1.14, "neighbours_at_the_top_Å": "O 2.10, O 2.10, O 2.47", "next_site_eV": 0.84, "neighbours_there_Å": "O 2.08, O 2.09, O 2.40", "guest_moves_Å": 5.0, "film's_largest_move_Å": 0.6, "lesser_sites_passed": 5}], "film's_bonds_changed_at_the_end": {"broken": {"Al–O": 1}, "made": {"Al–O": 1}}, "lasting_change_in_the_film_eV": 0.0}}, "cell 2": {"search": "178 pulls and 3 bands met 39 sites and 14 converged saddles, in 4,986 force calls, of which the last 3,784 gained little or nothing.", "barrier_eV": {"r²SCAN": 1.97, "r²SCAN+rVV10": 1.96, "PBEsol": 1.67, "HSE06": 1.93, "DD-PBE0": 1.96}, "r²SCAN": {"lowest_site": {"film's_bonds_changed": "none", "neighbours_Å": "O 2.15, O 2.34, O 2.39, O 2.71", "guest's_Bader_charge_e": 0.69, "cell's_moment_μB": 3.0, "guest's_Hirshfeld_moment_μB": 2.7, "highest_filled_level": {"over_the_film's_valence_edge_eV": 1.2, "share_on_the_guest": 0.78}, "lowest_empty_level": {"over_the_film's_valence_edge_eV": 2.87, "share_on_the_guest": 0.83}, "film's_strain_energy_eV": 0.84, "atoms_within_3.6_Å_of_the_guest_xyz": "O -1.66 -1.33 0.31; O 0.97 0.73 2.00; O 1.04 2.11 -0.41; O -0.07 0.07 -2.71; Al -0.63 2.69 -0.51; O 0.63 -2.26 -1.78; Al -0.50 1.61 2.47; Al -2.97 -0.20 0.68; O 2.38 -0.50 -1.86; O 2.30 -1.43 1.43; Si 1.13 -1.05 -2.70; O -0.94 2.89 1.28; O 0.03 -3.25 0.62; Al 0.90 -2.53 1.96; O -1.29 2.30 -2.05; Si 2.35 -0.04 2.39; Si -1.43 0.98 -2.94; O -3.05 1.52 0.67"}, "highest_top": {"distance_from_the_lowest_site_Å": 7.8, "film's_bonds_changed_since_then": {"broken": {"Al–O": 2}, "made": {"Al–O": 1}}, "neighbours_Å": "O 2.02, O 2.03, Al 2.47, O 2.52", "guest's_Bader_charge_e": 0.57, "cell's_moment_μB": 3.0, "guest's_Hirshfeld_moment_μB": 2.53, "highest_filled_level": {"over_the_film's_valence_edge_eV": 1.36, "share_on_the_guest": 0.68}, "lowest_empty_level": {"over_the_film's_valence_edge_eV": 2.7, "share_on_the_guest": 0.78}, "film's_strain_energy_eV": 1.86, "atoms_within_3.6_Å_of_the_guest_xyz": "O -1.04 1.32 -1.13; O 0.13 -1.65 1.18; Al -1.67 -1.48 1.04; O 2.42 -0.69 -0.06; Al 1.78 -1.15 1.56; O 1.56 0.92 -2.05; O 1.51 0.56 2.23; Si 2.40 -0.48 -1.66; Si -2.18 2.14 -0.33; O -1.92 2.03 1.29; Al -0.88 0.88 -2.83; O -2.90 -1.07 -0.37; O 1.51 -1.70 -2.28; O -2.12 -0.71 2.62"}, "hops": [{"top_eV": 1.1, "neighbours_at_the_top_Å": "O 2.19, O 2.22, O 2.32, O 2.54, O 2.65", "next_site_eV": 0.6, "neighbours_there_Å": "O 2.31, O 2.32, O 2.65, O 2.68", "guest_moves_Å": 4.5, "film's_largest_move_Å": 0.6, "lesser_sites_passed": 1}, {"top_eV": 1.61, "neighbours_at_the_top_Å": "O 2.08, O 2.20, O 2.34, O 2.40, Al 2.42", "next_site_eV": 0.5, "neighbours_there_Å": "O 2.29, O 2.36, O 2.46, O 2.59, O 2.64, Si 2.65, O 2.71", "guest_moves_Å": 5.0, "film's_largest_move_Å": 0.2, "lesser_sites_passed": 3}, {"top_eV": 1.48, "neighbours_at_the_top_Å": "O 2.13, O 2.46, O 2.63, Al 2.67, O 2.70", "next_site_eV": 1.17, "neighbours_there_Å": "O 2.20, O 2.44, O 2.45, O 2.47, O 2.52, O 2.61, Al 2.67, Al 2.77", "guest_moves_Å": 2.7, "film's_largest_move_Å": 0.5, "lesser_sites_passed": 2}, {"top_eV": 1.97, "neighbours_at_the_top_Å": "O 2.02, O 2.03, Al 2.47, O 2.52", "next_site_eV": 0.6, "neighbours_there_Å": "O 2.31, O 2.32, O 2.65, O 2.68", "guest_moves_Å": 4.4, "film's_largest_move_Å": 0.4, "lesser_sites_passed": 2}, {"top_eV": 1.1, "neighbours_at_the_top_Å": "O 2.19, O 2.22, O 2.32, O 2.54, O 2.65", "next_site_eV": 0.0, "neighbours_there_Å": "O 2.15, O 2.34, O 2.39, O 2.71", "guest_moves_Å": 4.5, "film's_largest_move_Å": 0.6, "lesser_sites_passed": 1}], "film's_bonds_changed_at_the_end": "none", "lasting_change_in_the_film_eV": 0.0}}}, "doubts": ["Some of these results are doubtful; see the notes after them."], "notes_on_the_results": {"doubts": ["At the highest top in cell 1, the state in PBEsol has a moment of about 1 μB, but the structure was found with 3."]}, "run_times": ["further relaxations at one charge, in r²SCAN at the searches' cutoff, in our DFT code, 2 runs (113 atoms): 2,161 to 6,846 s each on 16 vCPUs (AMD EPYC, Intel Xeon).", "a stretch of the search for hops, in r²SCAN at the searches' cutoff, in our DFT code, 2 runs (113 atoms): 1,714 to 1,903 s each on one H100.", "bands that could complete a lower chain, in r²SCAN at the searches' cutoff, in our DFT code (113 atoms): 78 s on one H100.", "single points in r²SCAN, with the search for lower states, in our DFT code, 5 runs (112 to 113 atoms): 56 to 789 s each on 8 vCPUs (AMD EPYC).", "single points in r²SCAN, then r²SCAN+rVV10, then PBEsol, with the search for lower states, in our DFT code, 4 runs (113 atoms): 304 to 475 s each on 8 vCPUs (AMD EPYC).", "single points in HSE06, then DD-PBE0, with the search for lower states, in our DFT code, 4 runs (113 atoms): 39 to 55 s each on one H100.", "relaxations of the film with the guest taken out, in r²SCAN at the searches' cutoff, in our DFT code, 2 runs (112 atoms): 273 to 294 s each on 4 vCPUs (Intel Xeon)."]}